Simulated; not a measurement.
{"series": "Responses to fields and strains: Fluorite oxides with 6 La on cation sites and 3 anion vacancies, in a cell of 32 formula units, stress-free", "what_changes": "the host", "about": "These values are gathered from the members' own records, and the series may have further members that aren't given here. A pair of members is compared in the methods that have both. The methods disagree on it if two put it in opposite orders, each by more than any stated margin, and it's otherwise too close to tell if one is within that margin. Signs are counted likewise. A percentage is null where the mean size is within the margin. Agreement between methods doesn't show that they're right.", "quantities": [{"quantity": "the polar phase's mean static permittivity", "methods_and_checks": ["DFT, for one domain at 0 K, from structures that the learned potential PET-MAD proposed. Each functional has its own relaxations. Against measurements, the static permittivity of stress-free cells in r²SCAN+rVV10 had errors of −31 to +145% (8 values) in HfO2 and its alloys and −11 to +27% (6 values) in ZrO2 and its alloys."], "members": [{"member": "Hf0.5Zr0.5O2", "note": "In r²SCAN+rVV10, r²SCAN and HSE06 the polar cell lies 25 to 26% of the way from the pure phase to another polar variant or the monoclinic phase, so its piezoelectric constants can be far from an undistorted one's.", "r²SCAN": 26.5, "PBEsol": 26.3, "LDA": 25.0, "HSE06": 25.4}, {"member": "HfO2", "note": "In every method the polar cell lies 28 to 36% of the way from the pure phase to another polar variant or the tetragonal phase, so its piezoelectric constants can be far from an undistorted one's.", "r²SCAN": 24.0, "PBEsol": 24.3, "LDA": 23.0, "HSE06": 22.7}, {"member": "ZrO2", "note": "No value in r²SCAN+rVV10. It distorted past our own limits for counting it as that phase, or changed its variant."}]}, {"quantity": "the polar phase's e33, in C/m²", "methods_and_checks": ["DFT, for one domain at 0 K, from structures that the learned potential PET-MAD proposed. Each functional has its own relaxations. Signs are for an axis along the polarisation, as counted from the fluorite structure. This quantity wasn't checked against measurements in HfO2 or ZrO2."], "members": [{"member": "Hf0.5Zr0.5O2", "note": "In r²SCAN+rVV10, r²SCAN and HSE06 the polar cell lies 25 to 26% of the way from the pure phase to another polar variant or the monoclinic phase, so its piezoelectric constants can be far from an undistorted one's.", "r²SCAN": -0.55, "PBEsol": -0.41, "LDA": -0.38, "HSE06": -0.54}, {"member": "HfO2", "note": "In every method the polar cell lies 28 to 36% of the way from the pure phase to another polar variant or the tetragonal phase, so its piezoelectric constants can be far from an undistorted one's.", "PBEsol": -0.8, "LDA": -0.77, "HSE06": -0.83}, {"member": "ZrO2", "note": "No value in r²SCAN+rVV10. It distorted past our own limits for counting it as that phase, or changed its variant."}]}, {"quantity": "the polar phase's d33 with its plane clamped, in pm/V", "methods_and_checks": ["DFT, for one domain at 0 K, from structures that the learned potential PET-MAD proposed. Each functional has its own relaxations. Signs are for an axis along the polarisation, as counted from the fluorite structure. This quantity wasn't checked against measurements in HfO2 or ZrO2."], "members": [{"member": "Hf0.5Zr0.5O2", "note": "In r²SCAN+rVV10, r²SCAN and HSE06 the polar cell lies 25 to 26% of the way from the pure phase to another polar variant or the monoclinic phase, so its piezoelectric constants can be far from an undistorted one's.", "r²SCAN": -1.74, "PBEsol": -1.21, "LDA": -0.99, "HSE06": -1.61}, {"member": "HfO2", "note": "In every method the polar cell lies 28 to 36% of the way from the pure phase to another polar variant or the tetragonal phase, so its piezoelectric constants can be far from an undistorted one's.", "r²SCAN": -2.65, "PBEsol": -2.4, "LDA": -2.18, "HSE06": -2.44}, {"member": "ZrO2", "note": "No value in r²SCAN+rVV10. It distorted past our own limits for counting it as that phase, or changed its variant."}]}, {"quantity": "the tetragonal phase's mean static permittivity", "methods_and_checks": ["DFT, for one domain at 0 K, from structures that the learned potential PET-MAD proposed. Each functional has its own relaxations. Against measurements, the static permittivity of stress-free cells in r²SCAN+rVV10 had errors of −31 to +145% (8 values) in HfO2 and its alloys and −11 to +27% (6 values) in ZrO2 and its alloys."], "members": [{"member": "Hf0.5Zr0.5O2", "note": "In r²SCAN+rVV10 it's nearer to the cubic phase than to the tetragonal one. In every method the tetragonal cell has distorted with the cell's own period, and only 18 to 31% of the Hf and Zr that could have eight bonds keep them. That can halve its permittivity.", "r²SCAN+rVV10": 29.7, "PBEsol": 30.7, "LDA": 31.5, "HSE06": 29.0}, {"member": "HfO2", "note": "No value in r²SCAN+rVV10. It distorted past our own limits for counting it as that phase."}, {"member": "ZrO2", "note": "In r²SCAN+rVV10 it's nearer to the cubic phase than to the tetragonal one. In every method the tetragonal cell has distorted with the cell's own period, and only 31 to 43% of the Hf and Zr that could have eight bonds keep them. That can halve its permittivity.", "r²SCAN+rVV10": 31.4, "r²SCAN": 32.1, "PBEsol": 33.6, "LDA": 31.0, "HSE06": 30.6}], "agreement": {"margin": 0.3, "all methods": {"on_each_member's_sign": {"agree": 2, "disagree": 0}, "on_each_pair's_order": {"agree": 0, "disagree": 1}}, "PBEsol against r²SCAN+rVV10": {"on_each_member's_sign": {"agree": 2, "disagree": 0}, "on_each_pair's_order": {"agree": 1, "disagree": 0}, "mean_difference": 1.6, "mean_absolute_difference_as_percent_of_the_mean_size": 5.2, "mean_absolute_difference_in_changes_between_members_as_percent_of_their_mean_size": 70.6}, "LDA against r²SCAN+rVV10": {"on_each_member's_sign": {"agree": 2, "disagree": 0}, "on_each_pair's_order": {"agree": 0, "disagree": 1}, "mean_difference": 0.7, "mean_absolute_difference_as_percent_of_the_mean_size": 3.6, "mean_absolute_difference_in_changes_between_members_as_percent_of_their_mean_size": 129.4}, "HSE06 against r²SCAN+rVV10": {"on_each_member's_sign": {"agree": 2, "disagree": 0}, "on_each_pair's_order": {"agree": 1, "disagree": 0}, "mean_difference": -0.75, "mean_absolute_difference_as_percent_of_the_mean_size": 2.5, "mean_absolute_difference_in_changes_between_members_as_percent_of_their_mean_size": 5.9}}}, {"quantity": "the monoclinic phase's mean static permittivity", "methods_and_checks": ["DFT, for one domain at 0 K, from structures that the learned potential PET-MAD proposed. Each functional has its own relaxations. Against measurements, the static permittivity of stress-free cells in r²SCAN+rVV10 had errors of −31 to +145% (8 values) in HfO2 and its alloys and −11 to +27% (6 values) in ZrO2 and its alloys."], "members": [{"member": "Hf0.5Zr0.5O2", "note": "In r²SCAN, PBEsol, LDA and HSE06 the monoclinic cell lies 25 to 28% of the way from the pure phase to the tetragonal phase, so its permittivity can be far from an undistorted one's.", "r²SCAN+rVV10": 20.6, "r²SCAN": 20.8, "PBEsol": 20.9, "LDA": 20.0, "HSE06": 20.3}, {"member": "HfO2", "r²SCAN+rVV10": 19.1, "r²SCAN": 19.4, "PBEsol": 19.8, "LDA": 19.0, "HSE06": 18.6}, {"member": "ZrO2", "r²SCAN+rVV10": 21.5, "r²SCAN": 21.8, "PBEsol": 22.1, "LDA": 21.0, "HSE06": 21.0}], "agreement": {"margin": 0.2, "all methods": {"on_each_member's_sign": {"agree": 3, "disagree": 0}, "on_each_pair's_order": {"agree": 3, "disagree": 0}}, "r²SCAN against r²SCAN+rVV10": {"on_each_member's_sign": {"agree": 3, "disagree": 0}, "on_each_pair's_order": {"agree": 3, "disagree": 0}, "mean_difference": 0.267, "mean_absolute_difference_as_percent_of_the_mean_size": 1.3, "mean_absolute_difference_in_changes_between_members_as_percent_of_their_mean_size": 4.2}, "PBEsol against r²SCAN+rVV10": {"on_each_member's_sign": {"agree": 3, "disagree": 0}, "on_each_pair's_order": {"agree": 3, "disagree": 0}, "mean_difference": 0.533, "mean_absolute_difference_as_percent_of_the_mean_size": 2.6, "mean_absolute_difference_in_changes_between_members_as_percent_of_their_mean_size": 16.7}, "LDA against r²SCAN+rVV10": {"on_each_member's_sign": {"agree": 3, "disagree": 0}, "on_each_pair's_order": {"agree": 3, "disagree": 0}, "mean_difference": -0.4, "mean_absolute_difference_as_percent_of_the_mean_size": 2.0, "mean_absolute_difference_in_changes_between_members_as_percent_of_their_mean_size": 20.8}, "HSE06 against r²SCAN+rVV10": {"on_each_member's_sign": {"agree": 3, "disagree": 0}, "on_each_pair's_order": {"agree": 3, "disagree": 0}, "mean_difference": -0.433, "mean_absolute_difference_as_percent_of_the_mean_size": 2.1, "mean_absolute_difference_in_changes_between_members_as_percent_of_their_mean_size": 8.3}}}]}